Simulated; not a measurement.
{"formula": "PdSbO4", "space_group": "I4_1md", "property": "band gap", "method": {"name": "HSE06, without phonons or spin–orbit coupling", "program": "dft", "known_error": "In our tests HSE06 and r²SCAN disagreed on which magnets are half-metals, as on Co₂MnSi and Co₂FeSi, and we have no test of one spin's gap against measurement."}, "notes": ["HSE06 exaggerates a metal's splitting of the spins, and can make a half-metal of one that really has no such gap, or no moments.", "The calculation keeps the crystal's symmetry, so it could miss a gap that needs orbitals or charges to order, or atoms to pair.", "Spin–orbit coupling, which is left out, can open a gap in a partly filled 4d or 5d shell.", "The remaining notes are on the crystal's structure and ground state.", "Without a U, r²SCAN can turn an insulating oxide or halide with moments into a metal.", "r²SCAN can give a metal moments that are too large, or that the real one lacks, and can choose the wrong order."], "values": {"band_gap_eV": 0.0, "gap_of_one_spin_eV": 2.42, "sizes_of_the_largest_moments_within_atomic_spheres_μB": {"Pd": 0.68}}, "structure": {"cell": {"a": 6.613, "c": 6.346}, "sites": [["Pd", "4a", 0, 0, 0], ["Sb", "4a", 0, 0, 0.4894], ["O", "8b", 0, 0.1931, 0.2518], ["O", "8b", 0, 0.1935, 0.7305]], "relaxed_in": "r²SCAN", "starting_structure": "a calculated one from the Open Quantum Materials Database"}, "ground_state": {"method": "r²SCAN", "program": "dft", "energy_above_hull_meV_per_atom": 0, "band_gap_eV": 0.0, "band_gap_with_spin_orbit_eV": 0.0, "magnetic_order": "ferromagnetic"}, "notes_on_the_results": {"notes": ["The valence and conduction bands overlap, by at least 0.31 eV.", "It is a half-metal in HSE06: the minority spin has a gap of 2.42 eV, with the Fermi level about 1.7 eV above the gap's lower edge.", "In r²SCAN it is a half-metal too."]}, "run_times": {"this_property": ["HSE06 single point with band energies, 2 runs (12 atoms, 5×5×5 k-mesh, bands at 10 k-points, spin-polarised): 5.3 to 5.5 min each on 16 vCPUs.", "PBEsol+U single point, 6 runs (12 atoms, 3×3×3 k-mesh, spin-polarised): 6 to 14 s each on 4 vCPUs (Intel Xeon), summing to 56 s.", "PBEsol+U search for the lowest filling of the orbitals (12 atoms, 3×3×3 k-mesh, spin-polarised, light settings): 46 s on 4 vCPUs (Intel Xeon 6975P-C).", "Together these used 3.0 vCPU-hours."]}}